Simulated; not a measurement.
{"formula": "LiYbF4", "space_group": "I4_1/a", "property": "magnetic ground state among collinear orders", "method": {"name": "r²SCAN", "program": "dft", "known_error": "On compounds of Ce, Yb and the actinides in our tests, it told rightly whether a magnet has a net moment or is an antiferromagnet in 29 of 41, and gave moments to 30 of 43 that have no magnetic order."}, "notes": ["The moments are spins alone, and a site's is that within a sphere whose radius is about 0.4 of its atom's shortest bond.", "The values with spin–orbit coupling rest on a further run, with no atom moved and the spins started along c. All the others leave it out.", "r²SCAN binds trivalent Yb too weakly, by about 0.6 eV for each Yb atom beyond its usual error, and divalent YbCl₂ by 0.4, in our tests against measurement. It also puts Yb's filled 4f levels too high, which narrows the gap of a compound of divalent Yb or closes it.", "Beside the open 4f shell of trivalent Ce, Eu or Yb, the gap in r²SCAN usually opens at the 4f levels, and was 4 to 8 times too narrow in our tests on five oxides.", "With spin–orbit coupling a gap in r²SCAN is usually too narrow, so it needn't be nearer the real one than the gap without."], "caution": "Some of these results are doubtful; see the notes after them.", "values": {"magnetic_order": "ferromagnetic", "kind_of_order_is_decided_in_this_method": false, "net_moment_μB_per_formula_unit": 1.0, "magnetisation_T": 0.17, "site_moments_μB": {"Yb": 0.97}, "with_spin_orbit": {"sizes_of_spin_moments_μB": {"Yb": 0.89}, "net_spin_moment_μB_per_formula_unit": 0.92}, "without_it_on_the_same_k_points": {"sizes_of_spin_moments_μB": {"Yb": 0.97}, "net_spin_moment_μB_per_formula_unit": 1.0}, "list_of_orders": [{"order": "parallel spins", "energy_meV_per_magnetic_atom": 0}, {"order": "spins opposed in 1/4 of the Yb–Yb pairs at 3.68 Å and half at 5.11 Å", "energy_meV_per_magnetic_atom": 0.0}, {"order": "spins opposed in half of the Yb–Yb pairs at 3.68 Å and none at 5.11 Å", "energy_meV_per_magnetic_atom": 0.1}, {"order": "spins opposed in 3/4 of the Yb–Yb pairs at 3.68 Å and half at 5.11 Å", "energy_meV_per_magnetic_atom": 0.1}, {"order": "spins opposed in all of the Yb–Yb pairs at 3.68 Å and none at 5.11 Å", "energy_meV_per_magnetic_atom": 0.1}]}, "measured": ["The measured magnetic order is antiferromagnetic, with k = (1, 0, 0), at 0.05 K, by neutron diffraction, on a powder (Babkevich et al., arXiv:1605.03443, 2016).", "The measured ordered moment of its Yb atoms is 1.9 ± 0.1 μB, at 0.05 K, by neutron diffraction, on a powder (Babkevich et al., arXiv:1605.03443, 2016). In Yb the orbital moment adds to the spin and is the larger, so the measured moment can't be compared with a calculated spin, and any nearness of the two is chance.", "A real order can be non-collinear, or repeat over a longer distance than any of the few arrangements that are calculated.", "An ordered moment that is measured by neutrons includes the orbital part, and in an antiferromagnet is lowered by zero-point fluctuations of the spins, while a calculated one is the spin within a sphere.", "Measured: ordered moment 1.9 μB (for Yb, 0.05 K, neutron powder diffraction)."], "structure": {"origin_choice": 2, "cell": {"a": 5.114, "c": 10.562}, "sites": [["Li", "4a", 0, 0.25, 0.125], ["Yb", "4b", 0, 0.25, 0.625], ["F", "16f", 0.1691, 0.0296, 0.7921]], "relaxed_in": "r²SCAN", "starting_structure": "a measured one from the Crystallography Open Database"}, "ground_state": {"method": "r²SCAN", "program": "dft", "energy_above_hull_meV_per_atom": 0}, "notes_on_the_results": {"notes": ["By their coarse meshes of k-points, the list's energies can be several meV off.", "The lowest orders that were compared lie within 1 meV per magnetic atom of each other, so in this method the crystal would order only below about 10 K, if at all, unless other pairs of spins couple more strongly.", "The magnetic order is undecided, since the lowest states are too close to rank with confidence. One of them has opposed spins and no net moment, and the values are for another.", "This is the lowest state found from seven collinear starts. The list's distances and energies, per Yb, are from rougher runs with fewer k-points, on the structure relaxed from parallel spins. The gap depends on the order: in r²SCAN and on the same k-points, another state, with opposed spins and no net moment, has a gap that is 0.05 eV wider. The list leaves out further states, from +0.1 up."]}}